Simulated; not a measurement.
{"formula": "SiTe", "space_group": "Cm", "property": "spontaneous polarisation and its reversal", "method": {"name": "r²SCAN+rVV10, with a search for a non-polar structure from which the Berry phase could be followed, at 0 K", "program": "The DFT code, with our own scripts for that search", "known_error": "In our tests on eight crystals a second program repeated the reference's energy within about 4 meV per atom, but those references all had sound paths to their crystals, and lay less than 200 meV per atom above them."}, "notes": ["The reference was relaxed with its symmetry held, and is given with its own axes, origin and order of sites.", "References were sought only in the crystal's primitive cell. An antipolar order that needs a larger cell wasn't tried, and could lie far lower, even below the crystal.", "The values leave out spin–orbit coupling.", "The remaining notes are on the crystal's structure and ground state.", "Without spin–orbit coupling, a narrow gap in r²SCAN+rVV10 of a compound of Sb, Te, Hg or Tl can be too wide as well as too narrow."], "caution": "The crystal's structure or ground state is in some doubt; see the notes after the results.", "structure": {"cell": {"a": 4.872, "b": 13.994, "c": 4.088, "beta": 118.09}, "sites": [["Si", "2a", 0, 0, 0], ["Si", "2a", 0.2804, 0, 0.6528], ["Te", "4b", 0.1362, 0.3577, 0.7643]], "relaxed_in": "r²SCAN+rVV10", "starting_structure": "a calculated one from the Alexandria database"}, "values": {"spontaneous_polarisation_μC_per_cm2": null, "switching_barrier_upper_bound_meV_per_atom": null, "polar_well_depth_upper_bound_meV_per_atom": 3.7, "ideal_switching_field_upper_bound_MV_per_cm": null, "reference_energy_above_the_crystal_meV_per_atom": 3.7, "reference_structure": {"space_group": "C2/m", "cell": {"a": 5.013, "b": 13.806, "c": 4.075, "beta": 119.84}, "sites": [["Si", "4i", 0.1415, 0, 0.832], ["Te", "4g", 0, 0.356, 0]]}}, "ground_state": {"method": "r²SCAN+rVV10", "program": "dft", "energy_above_hull_meV_per_atom": 113, "magnetic_order": "none"}, "notes_on_the_results": {"notes": ["No polarisation or barrier is given. The reference is a non-polar structure halfway to the reversed crystal, but it has no gap, or one under 0.15 eV, in r²SCAN+rVV10 (whose gaps are usually too narrow). Each atom is taken straight to a nearby place of its kind in the reversed copy, so routes on which a group turns far, and most on which layers slide, aren't tried.", "The remaining notes are on the crystal's structure and ground state.", "Another structure of this formula, one from Alexandria in space group Cmc2_1, lies 55 meV per atom below the crystal."]}, "run_times": {"this_property": ["r²SCAN+rVV10 relaxation (4 atoms, 168 k-points, 8 steps): 25 s on 4 vCPUs (Intel Xeon).", "r²SCAN+rVV10 relaxation (4 atoms, 320 k-points, 8 steps): 11 s on 16 vCPUs (Intel Xeon).", "r²SCAN+rVV10 single point with band energies, 2 runs (4 atoms, 189 k-points): 6 s (bands at 304 k-points) and 14 s (bands at 1,805 k-points) on 16 vCPUs (Intel Xeon).", "r²SCAN+rVV10 single point with band energies, 2 runs (4 atoms, 189 k-points): 12 s (bands at 30 k-points) and 14 s (bands at 45 k-points) on 4 vCPUs (Intel Xeon).", "Together these used 12 vCPU-minutes."]}}